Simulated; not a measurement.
{"series": "Core levels after adsorption of the carboxylic acids, RCOOH, on α-cristobalite SiO₂(101) with 2.4 OSiMe₃ and 2.4 OH per nm²", "what_changes": "the group R", "about": "These values are gathered from the members' own records, and the series may have further members that aren't given here. A pair of members is compared in the methods that have both. The methods disagree on it if two put it in opposite orders, each by more than any stated margin, and it's otherwise too close to tell if one is within that margin. Signs are counted likewise. A percentage is null where the mean size is within the margin. Agreement between methods doesn't show that they're right.", "quantities": [{"quantity": "O 1s binding energy from the clean face's vacuum level, in eV", "methods_and_checks": ["Plane-wave PAW DFT in VASP 6.6.1, as the difference of total energies with and without a core hole, corrected on a surface for the hole's periodic images. Each functional takes the same structure, which r²SCAN+rVV10 in our DFT code relaxed, mostly from a learned potential's proposal. Each element's binding energies are tied to one measured line, so the functionals' agreement on their size shows little, and it's their changes between members that test them. The runs have a frozen core, and on our test molecules r²SCAN's 2p shifts of Al, Si, P and S were on average 6 to 7% larger than all-electron PySCF's, by up to 0.6 eV, and some metals' were off by as large a share or more. A small shift whose initial- and final-state parts nearly cancel can be off by a larger one. A member with unlike atoms of an element gives the sort that its note names. Unless the quantity names an element, that atom can be of another element from one member to the next, as the one that binds comes first. Outside metals each face has its own zero, its vacuum level, so a change of binding energy between faces includes that of their potentials, and spectra wouldn't show it as it stands. Members can differ in their site and coverage, and their own records have the known errors."], "members": [{"member": "HCOOH", "note": "1s of O in HCOOH (which has no bond to the surface), bonded to C; its sort is unchecked against measurements", "r²SCAN": 537.51, "HSE06": 537.47, "PBEsol": 537.52}, {"member": "AcOH", "note": "1s of O in AcOH (which has no bond to the surface), bonded to C; its sort is unchecked against measurements", "r²SCAN": 537.14, "HSE06": 537.11, "PBEsol": 537.15}, {"member": "EtCOOH", "note": "1s of O in EtCOOH (which has no bond to the surface), bonded to C; its sort is unchecked against measurements", "r²SCAN": 537.02, "HSE06": 536.98, "PBEsol": 537.03}, {"member": "tBuCOOH", "note": "1s of O in tBuCOOH (which has no bond to the surface), bonded to C; its sort is unchecked against measurements", "r²SCAN": 536.92, "HSE06": 536.91, "PBEsol": 536.96}, {"member": "CF3COOH", "note": "1s of O in CF3COOH (which has no bond to the surface), bonded to C; its sort is unchecked against measurements", "r²SCAN": 537.97, "HSE06": 537.97, "PBEsol": 537.94}], "agreement": {"margin": 0.1, "all methods": {"on_each_member's_sign": {"agree": 5, "disagree": 0}, "on_each_pair's_order": {"agree": 9, "disagree": 0, "too_close_to_tell": 1}}, "HSE06 against r²SCAN": {"on_each_member's_sign": {"agree": 5, "disagree": 0}, "on_each_pair's_order": {"agree": 9, "disagree": 0, "too_close_to_tell": 1}, "mean_difference": -0.024, "mean_absolute_difference_as_percent_of_the_mean_size": 0.0, "mean_absolute_difference_in_changes_between_members_as_percent_of_their_mean_size": 4.2}, "PBEsol against r²SCAN": {"on_each_member's_sign": {"agree": 5, "disagree": 0}, "on_each_pair's_order": {"agree": 9, "disagree": 0, "too_close_to_tell": 1}, "mean_difference": 0.008, "mean_absolute_difference_as_percent_of_the_mean_size": 0.0, "mean_absolute_difference_in_changes_between_members_as_percent_of_their_mean_size": 5.4}}}, {"quantity": "shift of the named atom's line from the free molecule's, in eV", "methods_and_checks": ["Plane-wave PAW DFT in VASP 6.6.1, as the difference of total energies with and without a core hole, corrected on a surface for the hole's periodic images. Each functional takes the same structure, which r²SCAN+rVV10 in our DFT code relaxed, mostly from a learned potential's proposal. Each element's binding energies are tied to one measured line, so the functionals' agreement on their size shows little, and it's their changes between members that test them. The runs have a frozen core, and on our test molecules r²SCAN's 2p shifts of Al, Si, P and S were on average 6 to 7% larger than all-electron PySCF's, by up to 0.6 eV, and some metals' were off by as large a share or more. A small shift whose initial- and final-state parts nearly cancel can be off by a larger one. A member with unlike atoms of an element gives the sort that its note names. Unless the quantity names an element, that atom can be of another element from one member to the next, as the one that binds comes first. Outside metals each face has its own zero, its vacuum level, so a change of binding energy between faces includes that of their potentials, and spectra wouldn't show it as it stands. Members can differ in their site and coverage, and their own records have the known errors."], "members": [{"member": "HCOOH", "note": "1s of O in HCOOH (which has no bond to the surface), bonded to C; counted from free HCOOH's O bonded to C; its sort is unchecked against measurements", "r²SCAN": -1.37, "HSE06": -1.4, "PBEsol": -1.44}, {"member": "AcOH", "note": "1s of O in AcOH (which has no bond to the surface), bonded to C; counted from free AcOH's O bonded to C; its sort is unchecked against measurements", "r²SCAN": -1.05, "HSE06": -1.09, "PBEsol": -1.11}, {"member": "EtCOOH", "note": "1s of O in EtCOOH (which has no bond to the surface), bonded to C; counted from free EtCOOH's O bonded to C; its sort is unchecked against measurements", "r²SCAN": -1.04, "HSE06": -1.07, "PBEsol": -1.1}, {"member": "tBuCOOH", "note": "1s of O in tBuCOOH (which has no bond to the surface), bonded to C; counted from free tBuCOOH's O bonded to C; its sort is unchecked against measurements", "r²SCAN": -0.92, "HSE06": -0.93, "PBEsol": -0.96}, {"member": "CF3COOH", "note": "1s of F in CF3COOH (which has no bond to the surface), bonded to C; counted from free CF3COOH's F bonded to C; its sort is unchecked against measurements", "r²SCAN": -1.12, "HSE06": -1.12, "PBEsol": -1.16}], "agreement": {"margin": 0.1, "all methods": {"on_each_member's_sign": {"agree": 5, "disagree": 0}, "on_each_pair's_order": {"agree": 7, "disagree": 0, "too_close_to_tell": 3}}, "HSE06 against r²SCAN": {"on_each_member's_sign": {"agree": 5, "disagree": 0}, "on_each_pair's_order": {"agree": 7, "disagree": 0, "too_close_to_tell": 3}, "mean_difference": -0.022, "mean_absolute_difference_as_percent_of_the_mean_size": 2.0, "mean_absolute_difference_in_changes_between_members_as_percent_of_their_mean_size": 10.2}, "PBEsol against r²SCAN": {"on_each_member's_sign": {"agree": 5, "disagree": 0}, "on_each_pair's_order": {"agree": 7, "disagree": 0, "too_close_to_tell": 3}, "mean_difference": -0.054, "mean_absolute_difference_as_percent_of_the_mean_size": 4.9, "mean_absolute_difference_in_changes_between_members_as_percent_of_their_mean_size": 8.2}}}, {"quantity": "C 1s binding energy from the clean face's vacuum level, in eV", "methods_and_checks": ["Plane-wave PAW DFT in VASP 6.6.1, as the difference of total energies with and without a core hole, corrected on a surface for the hole's periodic images. Each functional takes the same structure, which r²SCAN+rVV10 in our DFT code relaxed, mostly from a learned potential's proposal. Each element's binding energies are tied to one measured line, so the functionals' agreement on their size shows little, and it's their changes between members that test them. The runs have a frozen core, and on our test molecules r²SCAN's 2p shifts of Al, Si, P and S were on average 6 to 7% larger than all-electron PySCF's, by up to 0.6 eV, and some metals' were off by as large a share or more. A small shift whose initial- and final-state parts nearly cancel can be off by a larger one. A member with unlike atoms of an element gives the sort that its note names. Unless the quantity names an element, that atom can be of another element from one member to the next, as the one that binds comes first. Outside metals each face has its own zero, its vacuum level, so a change of binding energy between faces includes that of their potentials, and spectra wouldn't show it as it stands. Members can differ in their site and coverage, and their own records have the known errors."], "members": [{"member": "HCOOH", "note": "1s of C in HCOOH (which has no bond to the surface), bonded to H and 2 O; its own record has a doubt; its sort is unchecked against measurements. Its energy was slow to settle, probably as electrons drifted into a level that the hole pulls down, so every functional's value may include some or all of that transfer.", "r²SCAN": 294.37, "HSE06": 294.62, "PBEsol": 294.17}, {"member": "AcOH", "note": "1s of C in AcOH (which has no bond to the surface), bonded to 2 O and C; its own record has a doubt; its sort is unchecked against measurements. Its energy was slow to settle, probably as electrons drifted into a level that the hole pulls down, so every functional's value may include some or all of that transfer.", "HSE06": 294.47, "PBEsol": 294.06}, {"member": "EtCOOH", "note": "1s of C in EtCOOH (which has no bond to the surface), bonded to 2 O and C; its own record has a doubt; its sort is unchecked against measurements. Its energy was slow to settle, probably as electrons drifted into a level that the hole pulls down, so every functional's value may include some or all of that transfer.", "HSE06": 294.21, "PBEsol": 293.8}, {"member": "tBuCOOH", "note": "1s of C in tBuCOOH (which has no bond to the surface), bonded to 2 O and C; its sort is unchecked against measurements", "r²SCAN": 293.71, "HSE06": 293.97, "PBEsol": 293.58}, {"member": "CF3COOH", "note": "1s of C in CF3COOH (which has no bond to the surface), bonded to 2 O and C; its own record has a doubt; its sort is unchecked against measurements. Its energy was slow to settle, probably as electrons drifted into a level that the hole pulls down, so every functional's value may include some or all of that transfer.", "r²SCAN": 294.89, "HSE06": 295.22, "PBEsol": 294.74}]}]}